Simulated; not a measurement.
{"formula": "SmRh3B", "space_group": "Pm-3m", "property": "surface energy and work function", "of": {"face": "(1 1 1)", "terminations": ["B, with SmRh3 at 1.21 Å beneath it as cut", "SmRh3, with B at 1.21 Å beneath it as cut"]}, "method": {"name": "r²SCAN on a slab", "program": "our DFT code", "known_error": "In our r²SCAN tests on four faces of Fe and Ni, work functions were 0.25 to 1.0 eV too low, and Fe's mean surface energy matched measurement; other magnets' are untested."}, "notes": ["The slab was started in the crystal's magnetic order, and no other was tried at the face.", "The surface stress is rough: in our test on one face of a metal, it went from 0.8 to 1.9 N/m with the mesh and the thickness.", "The cut breaks 19.6 Rh–Rh (2.97 Å), 19.6 Sm–Rh (2.97 Å) and 9.8 Rh–B (2.10 Å) bonds per nm², for the two new faces together.", "The slab's two sides differ, so its energy and stress are their means, and any pair of numbers is in the order of the terminations.", "The slab is bare and stoichiometric. A learned potential (PET-OMat) chose its cut and starting positions, from which r²SCAN relaxed it, with its middle held. A reconstruction may have been missed, and no other thickness was tried.", "The remaining notes are on the crystal's structure and ground state.", "Sm is calculated as trivalent, with its 4f electrons held in the core, so their moment and levels are left out. Its PAW file is pslibrary's, regenerated with an added f projector that was set by agreement with VASP."], "caution": "The crystal's structure or ground state is in some doubt; see the notes after the results.", "values": {"mean_surface_energy_J_per_m2": 2.12, "work_function_eV": [4.58, 4.15], "mean_tensile_surface_stress_averaged_over_directions_N_per_m": 1.9, "outer_atoms_move_out_from_slab_middle_A": [{"B": -0.19}, {"Sm": 0.03, "Rh": -0.13}]}, "structure": {"cell": {"a": 4.204}, "sites": [["Sm", "1a", 0, 0, 0], ["Rh", "3c", 0, 0.5, 0.5], ["B", "1b", 0.5, 0.5, 0.5]], "relaxed_in": "r²SCAN", "starting_structure": "a measured one from the Crystallography Open Database", "slab": {"atoms": 25, "thickness_A": 12.1, "surface_cell": {"a": 5.95, "b": 5.95, "gamma": 60.0}}}, "ground_state": {"method": "r²SCAN", "program": "our DFT code", "energy_above_hull_meV_per_atom": 0, "magnetic_order_without_4f_moments": "ferromagnetic", "kind_of_order_is_decided_in_this_method": false}, "notes_on_the_results": {"notes": ["Another cut of this face gives 2.13 J/m².", "The remaining notes are on the crystal's structure and ground state.", "The magnetic order is undecided, since the lowest states are too close to rank with confidence. DFT often gives a metal weak moments, outside its 4f shells, that the real one lacks, so this one's may not be real. In the real crystal, ordered 4f spins can induce such weak moments, and set their order."]}, "run_times": {"this_property": ["The learned potential PET-OMat, first guess at the structure, which DFT may not use (5 atoms): 7 s on 4 vCPUs (Intel Xeon).", "The learned potential PET-OMat, screening and relaxations of candidate slabs, 3 runs (at most 96 atoms): from 35 s (1 face) to 2.0 min (7 faces) on 16 vCPUs (AMD EPYC), summing to 3.2 min.", "Our DFT code, r²SCAN relaxation in a fixed cell, 6 runs (spin-polarised, cell with vacuum): from 26 s (15 atoms, 81 k-points, 5 steps) to 2.4 min (50 atoms, 28 k-points, 5 steps) on 16 vCPUs (AMD EPYC), summing to 9.1 min.", "Our DFT code, r²SCAN single point, 8 runs: from 20 s (10 atoms, 1,540 k-points) to 3.6 min (50 atoms, 60 k-points, spin-polarised, cell with vacuum) on 16 vCPUs (AMD EPYC), summing to 9.8 min.", "Our DFT code, r²SCAN single point, 3 runs (5 atoms, spin-polarised): from 32 s (2,704 k-points) to 90 s (2,860 k-points) on 4 vCPUs (AMD EPYC), summing to 3.4 min.", "Together these used 6.1 vCPU-hours.", "These runs were for 5 cuts of its faces together."]}}